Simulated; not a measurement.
{"formula": "Hf7AuC5", "space_group": "Cmcm", "property": "electric field gradients and quadrupole couplings", "method": {"name": "r²SCAN", "program": "dft", "known_error": "These runs use's own PAW data, which differ from the ground state's."}, "notes": ["The gradients are for atoms at rest. Vzz is the tensor's principal value of largest size. A coupling is the size of eQVzz/h, for the isotope's tabulated quadrupole moment Q (Stone, IAEA, INDC(NDS)-0833, 2021). A site's number counts its element's sites in the structure's order.", "Spin–orbit coupling is left out, which can move the gradients at and beside Hf and Au. In our tests it moved some heavy elements' by next to nothing, and Bi's in Bi₂Se₃ by over half."], "values": {"sites": {"Hf1": {"Vzz_1e21_V_per_m2": -16.2, "asymmetry": 0.42, "isotope": "177Hf", "quadrupole_coupling_size_MHz": 1318, "highest_NQR_line_MHz": 277}, "Hf2": {"Vzz_1e21_V_per_m2": 14.2, "asymmetry": 0.07, "isotope": "177Hf", "quadrupole_coupling_size_MHz": 1153, "highest_NQR_line_MHz": 247}, "Hf3": {"Vzz_1e21_V_per_m2": 3.86, "asymmetry": 0.38, "isotope": "177Hf", "quadrupole_coupling_size_MHz": 314, "highest_NQR_line_MHz": 66.4}, "Hf4": {"Vzz_1e21_V_per_m2": -6.27, "asymmetry": 0.34, "isotope": "177Hf", "quadrupole_coupling_size_MHz": 511, "highest_NQR_line_MHz": 108}, "Au": {"Vzz_1e21_V_per_m2": 33.4, "asymmetry": 0.64, "Vzz_axis": "along a", "isotope": "197Au", "quadrupole_coupling_size_MHz": 442, "highest_NQR_line_MHz": 236}, "C1": {"Vzz_1e21_V_per_m2": -0.59, "asymmetry": 0.79}, "C2": {"Vzz_1e21_V_per_m2": -0.75, "asymmetry": 0.42}, "C3": {"Vzz_1e21_V_per_m2": 0.46, "asymmetry": 0.29}}}, "structure": {"cell": {"a": 3.322, "b": 11.094, "c": 20.333}, "sites": [["Hf", "4c", 0, 0.4899, 0.25], ["Hf", "8f", 0, 0.0888, 0.6003], ["Hf", "8f", 0, 0.173, 0.1632], ["Hf", "8f", 0, 0.3636, 0.5329], ["Au", "4c", 0, 0.7985, 0.25], ["C", "4a", 0, 0, 0], ["C", "8f", 0, 0.274, 0.0697], ["C", "8f", 0, 0.4543, 0.6384]], "relaxed_in": "r²SCAN", "starting_structure": "a guess, made by putting other elements into another crystal's structure, and relaxing or resizing it with learned potentials"}, "ground_state": {"method": "r²SCAN", "program": "dft", "energy_above_hull_meV_per_atom": 0, "magnetic_order": "none"}, "notes_on_the_results": {"notes": ["By Löwdin's projections in the DFT code, Au's d orbitals hold 9.41 electrons, and dxy + dx²−y² − (dxz + dyz)/2 − dz² is −0.02, with z along the axis of Vzz. These counts move charge from anions to cations, so they compare only between sites with like neighbours, and to about 0.03 electron. A positive imbalance makes Vzz more positive, but uneven p orbitals, which aren't counted, often outweigh it.", "The gradient at Au is less sure than the known error says. Those of linear gold(I) were 11 to 38% too small, and those of square-planar gold(III) up to 1.9 mm/s off, most of all where the measured one is near zero.", "At Hf1, Hf2, Hf3, Hf4, C1, C2 and C3, a coarser mesh of k-points may change the gradient by up to a quarter, or by 0.04 × 10²¹ V/m² where it is small."]}, "run_times": {"this_property": ["r²SCAN single point with electric field gradients (26 atoms, 320 k-points): 5.9 min on 4 vCPUs (Intel Xeon).", "r²SCAN single point with electric field gradients on a coarser k-mesh as a check (26 atoms, 150 k-points): 2.8 min on 4 vCPUs (Intel Xeon).", "r²SCAN single point (26 atoms, 300 k-points): 90 s on 16 vCPUs (Intel Xeon).", "Together these used 59 vCPU-minutes."]}}